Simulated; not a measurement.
{"formula": "BiB3O6", "space_group": "C2", "property": "an insulator's onset of absorption, refractive index and limiting solar efficiency", "method": {"name": "an absorption spectrum, starting from the crystal as relaxed in r²SCAN", "program": "dft", "settings": {"gap": "G0W0", "wavelength": 589, "thickness": 500}, "run_in": "r²SCAN", "by_quantity": ["optical gap: r²SCAN with independent particles and G₀W₀'s gap, where absorption reaches 1 per μm; by direct transitions alone, 0.62 eV above the indirect gap", "band gap: G₀W₀ from r²SCAN", "birefringence: r²SCAN with independent particles and G₀W₀'s gap, at 589 nm; in size", "birefringence: r²SCAN with independent particles and G₀W₀'s gap, at long wavelengths; in size", "electronic permittivity: r²SCAN with independent particles and G₀W₀'s gap; a mean over directions", "refractive index: r²SCAN with independent particles and G₀W₀'s gap, at 589 nm; a mean over directions", "refractive index: r²SCAN with independent particles and G₀W₀'s gap, at long wavelengths; a mean over directions"], "in_general": "Direct transitions are summed as independent particles, usually on r²SCAN's bands, and all are moved by one shift, to the chosen method's least direct gap. Excitons, local fields, phonons and spin–orbit coupling are left out. Abbe numbers are typically a quarter too high, and absorption near the edge is often only half the measured. The DFT code gives the shifted dielectric function and the gap's transitions, from few k-points, since it interpolates by k·p theory. Our own scripts work out the absorption, indices, Kane energy and a film's limiting efficiency under NREL's ASTM G173 spectrum.", "caveats": ["A shift to G₀W₀'s gap, with no excitons to draw the absorption back down, tends to make the index and its dispersion too low, most where the gap is wide."]}, "notes": ["With Bi, spin–orbit coupling could lower the edge by anything from almost nothing to about 1.2 eV, depending on which states form it, and any change that the coupling has been found to make in this crystal's gap is a guide to how much. If p, d or f levels of Bi form a band edge, spin–orbit coupling mixes them, which can brighten a weak or forbidden transition, though not one that parity forbids, and can shrink the spread between polarisations.", "A shift to G₀W₀'s gap, with no excitons to draw the absorption back down, tends to make the index and its dispersion too low, most where the gap is wide. Our tests of the index and the Abbe number were with HSE06's gap."], "structure": {"cell": {"a": 7.09, "b": 5.077, "c": 6.545, "beta": 105.25}, "sites": [["Bi", "2a", 0, 0, 0], ["B", "2b", 0, 0.7144, 0.5], ["B", "4c", 0.2485, 0.5585, 0.3052], ["O", "4c", 0.0927, 0.8894, 0.6829], ["O", "4c", 0.1477, 0.5486, 0.4519], ["O", "4c", 0.2084, 0.7034, 0.1227]], "relaxed_in": "r²SCAN", "starting_structure": "a measured one from the Crystallography Open Database"}, "values": {"photon_energy_at_which_absorption_reaches_1_per_μm_in_eV": "7.0 (by direct transitions alone, 0.62 eV above the indirect gap)", "height_of_the_onset_of_absorption_above_the_band_gap_in_eV": 0.62, "Kane_energy_of_the_transition_across_the_least_direct_gap_in_eV": null, "spread_of_the_onset_of_absorption_between_polarisations_in_eV": 0.28, "absorption_coefficient_at_589_nm_in_per_μm": 0, "limiting_solar_efficiency_of_a_film_500_nm_thick_in_%": 0, "refractive_index_at_589_nm": 1.77, "refractive_index_at_589_nm_if_that_lies_below_the_direct_gap": 1.77, "long-wave_refractive_index_by_independent_particles": 1.75, "electronic_permittivity_by_independent_particles": 3.05, "birefringence_at_589_nm": 0.109, "birefringence_at_589_nm_if_that_lies_below_the_direct_gap": 0.109, "long-wave_birefringence_by_independent_particles": 0.104, "Abbe_number": 56.2, "band_gap_by_G₀W₀_to_which_the_spectrum_is_moved_in_eV": 6.38}, "notes_on_the_results": {"notes": ["Optical spectrum by independent particles, in the DFT code with r²SCAN, without excitons, local fields, phonons or spin–orbit coupling. Every transition is moved up by 2.03 eV, which makes the least direct gap the same as in G₀W₀ from r²SCAN, 7.00 eV. The band gap in G₀W₀ from r²SCAN is 6.38 eV, and without phonons nothing is absorbed between the two.", "The transition across r²SCAN's least direct gap, at the zone-boundary point k = (0, 0, 0.5), is weak: its Kane energy 2|p|²/m is 0.67 eV, as a mean over polarisations. The first one at that point whose mean Kane energy is 1 eV or more lies 0.16 eV higher. But absorption is strong just above that gap, from transitions at other k-points, so this one doesn't describe the edge, which is given no Kane energy.", "Averaged over polarisations, absorption reaches 1 per μm (10⁴ cm⁻¹) at 7.00 eV, which is 0.62 eV above the band gap of 6.38 eV, and 10 per μm at 7.06 eV. At 589 nm (2.10 eV) there is none.", "Some polarisation reaches 1 per μm at 7.00 eV, and at 7.27 eV all of them do, a spread of 0.28 eV. The first polarisation lies perpendicular to the bc plane and the last along b, 90° apart.", "Up to 14 eV, the mean ε₂ has 5 peaks, of which the lowest in energy and the most prominent are 4.3 at 8.2 eV, 3.7 at 9.1 eV, 3.5 at 9.7 eV and 3.4 at 11.5 eV.", "With the ions held, the mean permittivity is 3.05 in the static limit, for a long-wave index of 1.75 and a birefringence of 0.104. At 589 nm the mean refractive index is 1.77 (1.73 along b, 1.73 at 51° from a and 1.84 at 36° from c), with a birefringence of 0.109. The mean index rises by 0.0136 from 656 to 486 nm, for an Abbe number of 56.2.", "So wide a gap takes little sunlight: a film 500 nm thick would have a limiting efficiency of 0.0%."]}, "run_times": {"this_calculation": ["G₀W₀@r²SCAN quasiparticle energies with their ground state, 6 runs (10 atoms): from 8 s (4 k-points, 288 bands, 100 eV screening cutoff) to 3.2 min (48 k-points, 288 bands, 100 eV screening cutoff) on 4 vCPUs, summing to 8.7 min.", "r²SCAN single point with band energies (10 atoms, 96 k-points, bands at 20 k-points): 5 s on 4 vCPUs (AMD EPYC).", "r²SCAN single point with independent-particle optics, 2 runs (10 atoms, 144 k-points): 8 s (1 k-point for the optics, 18 empty bands) and 96 s (27 empty bands) on 4 vCPUs (AMD EPYC).", "Together these used 42 vCPU-minutes."]}}